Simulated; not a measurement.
{"formula": "InSnO2", "space_group": "R-3m", "property": "Mössbauer parameters", "of": {"nucleus": "119Sn"}, "method": {"name": "r²SCAN", "program": "dft", "known_error": "In our tests its isomer shifts missed 27 measured ones by 0.12 mm/s on average, and its splittings were typically a quarter off, and too large for tin(II)."}, "notes": ["The parameters are for atoms at rest. Velocities are for the γ ray of 23.87 keV. The splitting has the sign of eQVzz, for the excited level's tabulated quadrupole moment Q of −132 mb (Stone, IAEA, INDC(NDS)-0833, 2021).", "The isomer shift is against CaSnO₃ or SnO₂, from the density at the nucleus by a straight line that is fitted to the measured shifts of 27 sites. How well it ranks similar crystals hasn't been tested.", "Spin–orbit coupling is left out, which can move the gradients at and beside In and Sn. In our tests it moved some heavy elements' by next to nothing, and Bi's in Bi₂Se₃ by over half."], "values": {"sites": {"Sn": {"isomer_shift_mm_per_s": 2.8, "quadrupole_splitting_mm_per_s": -0.84, "Vzz_1e21_V_per_m2": 10.1, "asymmetry": 0, "Vzz_axis": "along c (towards a neighbouring O)"}}}, "structure": {"cell": {"a": 3.279, "c": 20.344}, "sites": [["In", "3a", 0, 0, 0], ["Sn", "3b", 0, 0, 0.5], ["O", "6c", 0, 0, 0.3873]], "relaxed_in": "r²SCAN", "starting_structure": "a calculated one from the Alexandria database"}, "ground_state": {"method": "r²SCAN", "program": "dft", "energy_above_hull_meV_per_atom": 107, "magnetic_order": "none"}, "notes_on_the_results": {"notes": ["By Löwdin's projections, Sn's valence shell holds 1.57 s and 1.90 p electrons, of which the p orbital along the axis of Vzz holds 0.44 electrons, and the two across it 0.73 each on average. These counts move charge from anions to cations, so they compare only between sites with like neighbours, and to about 0.03 electron. In our tests such counts followed large changes of a gradient, but not always those of about 10%. In a few test crystals an s electron was worth about +3.6 mm/s of shift, and a p electron −0.4."]}, "run_times": {"this_property": ["r²SCAN single point with electric field gradients (4 atoms, 17,150 k-points): 13 s on 16 vCPUs (AMD EPYC).", "r²SCAN single point with electric field gradients (4 atoms, 6,250 k-points): 20 s on 4 vCPUs (AMD EPYC).", "r²SCAN single point (4 atoms, 3,200 k-points): 17 s on 4 vCPUs (AMD EPYC).", "Together these used 5.9 vCPU-minutes."]}}